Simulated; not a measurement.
{"formula": "Hf4ZrC4", "space_group": "I4/m", "property": "optical response and colour of a metal", "method": {"name": "r²SCAN", "program": "dft", "known_error": "In our tests on 21 metals, its reflectance near 633 nm missed the measured one by 4 percentage points in the median, but by 19 to 28 in copper, TiN and AuAl₂, and in an earlier test by 38 in VN."}, "notes": ["The spectrum is that of independent particles, without local fields or spin–orbit coupling. The free electrons' damping isn't calculated, but taken as 0.1 eV. The transitions between bands are smeared by 0.1 eV, and their lifetimes, which would smooth peaks and dips, are left out.", "A reflectance is a flat surface's at normal incidence, and the colour is that of its mirror reflection in daylight. They and ε are means over polarisations. The film is free-standing and has that mean ε, and the sunlight is AM1.5G. The sphere is far smaller than the wavelength, and a value for a range is a mean over photon energy.", "The lowest plasmon is taken as the first energy at which ε₁ rises through zero with an ε₂ under 2, or under 5 if that zero is sharp. The strongest peak of energy loss can lie far higher. Over 8 eV ε₁ often grazes zero, so the plasmon can be many eV wide, and another zero could have counted. Its energy hasn't been tested against measurement."], "values": {"unscreened_plasma_energy_of_free_electrons_eV": 3.44, "least_unscreened_plasma_energy_over_polarisations_eV": 3.33, "polarisation_of_plasmon_and_onset": "none, as they are those of the mean ε", "lowest_plasmon_eV": 20.24, "interband_onset_eV": null, "reflectance_percent": {"450 nm": 41, "550 nm": 47, "633 nm": 49, "650 nm": 49}, "permittivity_at_633_nm": {"ε1": 4.9, "ε2": 21}, "interband_ε2": {"0.5 eV": 34, "0.75 eV": 20, "1 eV": 13, "1.25 eV": 16, "1.5 eV": 17, "2 eV": 20, "3 eV": 10, "5 eV": 7.6}, "colour_CIELAB": {"L*": 74, "a*": -1, "b*": 7, "C*": 7}, "sunlight_absorbed_by_an_opaque_piece_percent": 52, "daylight_through_a_10_nm_film_percent": 28, "width_of_hyperbolic_range_eV": 0.0, "absorption_of_a_small_sphere_in_water_um2_per_um3": {"400 to 700 nm": 16, "700 to 1350 nm": 6.1}, "mean_interband_ε2_from_800_to_2500_nm": 18}, "structure": {"cell": {"a": 7.398, "c": 4.618}, "sites": [["Hf", "8h", 0.1869, 0.3893, 0], ["Zr", "2a", 0, 0, 0], ["C", "8h", 0.0992, 0.7007, 0]], "relaxed_in": "r²SCAN", "starting_structure": "a calculated one from the Alexandria database"}, "ground_state": {"method": "r²SCAN", "program": "dft", "energy_above_hull_meV_per_atom": 28, "magnetic_order": "none"}, "notes_on_the_results": {"notes": ["The free electrons' plasma energy is 3.44 eV (3.5 across c and 3.3 along c). The mean ε₁ first rises through zero at 0.94 eV, but with an ε₂ of 15 that is too damped to count as a plasmon. The lowest zero that is sharp, or has little loss, is the plasmon at 20.24 eV.", "Up to 8 eV, the mean ε₂ of the transitions between bands has a local peak of 21 at 1.9 eV. It is already over 1 at 0.3 eV, the lowest energy that is looked at, so no onset is given. A clear window, in which it stays under 1 just above the plasmon, is looked for only where the plasmon lies under 5 eV.", "At 633 nm, by axis, ε is 3.8 + 15i across c and 7.2 + 33i along c. Depending on the polarisation, it reflects 45% across c and 59% along c, a contrast of 14 points.", "The absorption of a small sphere of it in water has no strong, clear peak between 0.5 and 5 eV, but rises to 42 μm² per μm³ by 5 eV. The sphere's plasmon needs ε₁ near −3.5 and a small ε₂.", "From 7.47 eV to 8 eV, the highest that is looked at, ε₁ is negative for one polarisation and positive for another, and that is the widest of several such stretches. But to count as hyperbolic it has to be larger in size than ε₂ in both, and no such range is 0.05 eV wide. Within that stretch it comes nearest at 7.74 eV, where ε is −0.64 + 6.9i across c and 0.61 + 6.6i along c."]}, "run_times": {"this_property": ["r²SCAN single point with independent-particle optics (9 atoms, 500 k-points, 65 empty bands): 27 min on 4 vCPUs (AMD EPYC)."]}}